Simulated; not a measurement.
{"formula": "Ni6Sb", "space_group": "R-3m", "property": "magnetic ground state among collinear orders", "method": {"name": "r²SCAN", "program": "dft", "known_error": "On metals of V to Ni other than oxides and halides in our tests, it told rightly whether a magnet has a net moment or is an antiferromagnet in 82 of 96, made strong magnets' net moments 14% too large on average, and gave moments to 13 of 22 that have no magnetic order. Its competing phases and elements may have used any of our builds. Put on one zero, their energies agreed within 0.13 meV per atom in nine of ten, but about one magnetic run in fifty ended in another state."}, "notes": ["The values leave out spin–orbit coupling."], "caution": "Some of these results are doubtful; see the notes after them.", "values": {"magnetic_order": "none", "kind_of_order_is_decided_in_this_method": false, "net_moment_μB_per_formula_unit": 0.0, "list_of_orders": [{"order": "spins opposed in all of the Ni3–Ni3 pairs at 4.20 Å (0.3 μB on Ni)", "energy_meV_per_magnetic_atom": -0.1}, {"order": "no moments", "energy_meV_per_magnetic_atom": 0}]}, "structure": {"cell": {"a": 4.033, "c": 17.427}, "sites": [["Ni", "6c", 0, 0, 0.1449], ["Ni", "6c", 0, 0, 0.2826], ["Ni", "6c", 0, 0, 0.4338], ["Sb", "3a", 0, 0, 0]], "relaxed_in": "r²SCAN", "starting_structure": "a calculated one from the Alexandria database"}, "ground_state": {"method": "r²SCAN", "program": "dft", "energy_above_hull_meV_per_atom": 115}, "notes_on_the_results": {"notes": ["By their coarse meshes of k-points, the list's energies can be several meV off.", "The magnetic order is undecided, since the lowest states are too close to rank with confidence. One of them has a net moment of 0.8 μB per formula unit, and the values are for another.", "No state is clearly lower than this one, of those found from 20 collinear starts. The list's distances and energies, per magnetic atom, are from rougher runs with fewer k-points, on the structure relaxed from parallel spins. With the full k-points, and relaxed only where that promised a gain, this state lies within 0.1 meV per magnetic atom of parallel spins. The atoms that count as magnetic here are 2/3 of the Ni."]}}